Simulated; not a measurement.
{"formula": "Na6TlBr8", "space_group": "Fm-3m", "property": "electric field gradients and quadrupole couplings", "method": {"name": "r²SCAN+rVV10", "program": "dft", "known_error": "In our tests on 74 crystals, none a known magnet or with a U, 83 quadrupole couplings lay typically 10% from the measured ones, but small ones can be far off, and in four salts with nearly degenerate d orbitals Fe's Mössbauer splittings were mostly 1.6 to 3 times too large."}, "notes": ["The gradients are for atoms at rest. Vzz is the tensor's principal value of largest size. A coupling is the size of eQVzz/h, for the isotope's tabulated quadrupole moment Q (Stone, IAEA, INDC(NDS)-0833, 2021). A site's number counts its element's sites in the structure's order.", "Spin–orbit coupling is left out, which can move the gradients at and beside Tl. In our tests it moved some heavy elements' by next to nothing, and Bi's in Bi₂Se₃ by over half.", "We haven't compared a gradient at Tl with measurement, so the known error doesn't cover it.", "The remaining notes are on the crystal's structure and ground state.", "Without a U, r²SCAN+rVV10 can turn an insulating oxide or halide with moments into a metal.", "r²SCAN+rVV10 can give a metal moments that are too large, or that the real one lacks, and can choose the wrong order."], "caution": "Some of these results are doubtful; see the notes after them.", "structure": {"cell": {"a": 11.81}, "sites": [["Na", "24d", 0, 0.25, 0.25], ["Tl", "4a", 0, 0, 0], ["Br", "8c", 0.25, 0.25, 0.25], ["Br", "24e", 0.2522, 0, 0]], "relaxed_in": "r²SCAN+rVV10", "starting_structure": "a calculated one from the Alexandria database"}, "values": {"sites": {"Na": {"Vzz_1e21_V_per_m2": 0.07, "asymmetry": 0.54, "isotope": "23Na", "quadrupole_coupling_size_MHz": 0.178, "highest_NQR_line_MHz": 0.093}, "Tl": {"Vzz_1e21_V_per_m2": 0.15, "asymmetry": 0.0}, "Br1": {"Vzz_1e21_V_per_m2": -0.01}, "Br2": {"Vzz_1e21_V_per_m2": 10.7, "asymmetry": 0.0, "Vzz_axis": "along ⟨100⟩ (towards a neighbouring Tl)", "isotope": "79Br", "quadrupole_coupling_size_MHz": 79.9, "highest_NQR_line_MHz": 40.0}}}, "ground_state": {"method": "r²SCAN+rVV10", "program": "dft", "energy_above_hull_meV_per_atom": 32, "magnetic_order": "antiferromagnetic"}, "notes_on_the_results": {"notes": ["By Löwdin's projections, Br1's p orbital along the axis of Vzz holds 1.92 electrons, and the two across it 1.92 each on average; Br2's p orbital along the axis of Vzz holds 1.75 electrons, and the two across it 1.91 each on average. These counts move charge from anions to cations, so they compare only between sites with like neighbours, and to about 0.03 electron. In our tests an imbalance of under 0.2 electron followed the gradient poorly.", "The structure's symmetry would allow no gradient at Br1, but the magnetic order, or a distortion too slight to be shown, breaks that symmetry.", "At Na and Tl, a coarser mesh of k-points may change the gradient by up to a quarter, or by 0.04 × 10²¹ V/m² where it is small.", "At Br1 the asymmetry comes out as 0.00, with Vzz along ⟨100⟩ (towards a neighbouring Na), and 79Br's coupling and highest NQR line as 0.091 and 0.045 MHz. Only Vzz is given as a value, and it shows only that the gradient is near zero, since in a metal so small a one may be mostly the k-mesh's noise.", "The gradients are those of the magnetic state, whose order, uneven filling of the orbitals or slight distortion can give a site a gradient or an asymmetry that the structure's symmetry forbids. Where it makes a site's atoms differ, the largest is given. Vzz runs from +10.1 to +10.7 at Br2. An NQR line leaves out the hyperfine field of that order, which would split it.", "The remaining notes are on the crystal's structure and ground state.", "By the formula's charges, its Tl has a partly filled s shell, so in the real crystal those ions may split into two valences, and have no moments. In our tests the lowest forms of BaBiO₃, SrBiO₃ and BiO₂ had two Bi sites and no moments."]}, "run_times": {"this_property": ["r²SCAN+rVV10 single point with electric field gradients, 2 runs (30 atoms, spin-polarised): 36 s (64 k-points) and 60 s (108 k-points) on 16 vCPUs (Intel Xeon).", "r²SCAN+rVV10 single point (30 atoms, 108 k-points, spin-polarised): 50 s on 16 vCPUs (Intel Xeon).", "Together these used 39 vCPU-minutes."]}}